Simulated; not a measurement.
{"formula": "MgCdTe2", "space_group": "I-42d", "property": "shifts of the vibrations at Γ with pressure", "method": {"name": "harmonic modes at Γ, from force constants by displacements in r²SCAN+rVV10, in cells with 2% less and more volume, with the shape and atoms relaxed", "program": "The DFT code, with our own scripts for the modes and their slopes", "known_error": "In our tests on 14 insulators without moments, half of 62 measured slopes, all under 10 cm⁻¹ per GPa, were met within 0.4, and nine in ten within 1.1."}, "notes": ["A Grüneisen parameter is −d ln ν/d ln V, and a slope is that times the frequency over the bulk modulus, both at zero pressure and 0 K.", "Under 50 cm⁻¹ neither a Grüneisen parameter nor a slope counts as a value, since a small error in the forces can change them much.", "In our tests, two codes' Grüneisen parameters differed by up to 0.15 for lines above 170 cm⁻¹, and mostly by up to 0.4 for those from 90 to 150, and none under 90 was compared. For a line near 90 cm⁻¹ that pressure softens fast, they were −5.9 and −4.4.", "Polar modes are taken at their transverse frequencies.", "The values leave out spin–orbit coupling.", "The remaining notes are on the crystal's structure and ground state.", "The gap in r²SCAN+rVV10 is typically 20 to 30% too narrow, by our tests.", "With spin–orbit coupling a gap in r²SCAN+rVV10 is usually too narrow, so it needn't be nearer the real one than the gap without."], "structure": {"cell": {"a": 6.471, "c": 12.977}, "sites": [["Mg", "4a", 0, 0, 0], ["Cd", "4b", 0, 0, 0.5], ["Te", "8d", 0.2441, 0.25, 0.125]], "relaxed_in": "r²SCAN+rVV10", "starting_structure": "a calculated one from the Materials Project"}, "values": {"highest_mode_slope_cm-1_per_GPa": 9.9, "highest_mode_gruneisen_parameter": 1.52, "least_gruneisen_parameter_of_modes_from_50_cm-1": -1.2, "modes": [{"frequency_cm-1": 40, "symmetry": "E", "allowed_in": "Raman and infrared", "gruneisen_parameter": null, "slope_cm-1_per_GPa": null, "kinetic_energy_and_motion": "Cd 49%, Te 48%"}, {"frequency_cm-1": 54, "symmetry": "B1", "allowed_in": "Raman", "gruneisen_parameter": -1.2, "slope_cm-1_per_GPa": -1.6, "kinetic_energy_and_motion": "Cd 47%, Te 46%"}, {"frequency_cm-1": 55, "symmetry": "B2", "allowed_in": "Raman and infrared", "gruneisen_parameter": -1.2, "slope_cm-1_per_GPa": -1.7, "kinetic_energy_and_motion": "Te 58%, Cd 31%"}, {"frequency_cm-1": 64, "symmetry": "E", "allowed_in": "Raman and infrared", "gruneisen_parameter": -1.2, "slope_cm-1_per_GPa": -2.0, "kinetic_energy_and_motion": "Te 73%, Cd 16%"}, {"frequency_cm-1": 119, "symmetry": "A2", "allowed_in": "neither Raman nor infrared", "gruneisen_parameter": 1.3, "slope_cm-1_per_GPa": 3.9, "kinetic_energy_and_motion": "Te 100%"}, {"frequency_cm-1": 119, "symmetry": "A1", "allowed_in": "Raman", "gruneisen_parameter": 1.3, "slope_cm-1_per_GPa": 3.9, "kinetic_energy_and_motion": "Te 100%"}, {"frequency_cm-1": 127, "symmetry": "A2", "allowed_in": "neither Raman nor infrared", "gruneisen_parameter": 1.3, "slope_cm-1_per_GPa": 4.0, "kinetic_energy_and_motion": "Te 100%"}, {"frequency_cm-1": 134, "symmetry": "E", "allowed_in": "Raman and infrared", "gruneisen_parameter": 1.5, "slope_cm-1_per_GPa": 4.9, "kinetic_energy_and_motion": "Cd 65%, Te 34%; stretches Cd–Te"}, {"frequency_cm-1": 144, "symmetry": "B1", "allowed_in": "Raman", "gruneisen_parameter": 1.5, "slope_cm-1_per_GPa": 5.3, "kinetic_energy_and_motion": "Cd 52%, Te 48%; stretches Cd–Te"}, {"frequency_cm-1": 145, "symmetry": "E", "allowed_in": "Raman and infrared", "gruneisen_parameter": 1.9, "slope_cm-1_per_GPa": 6.7, "kinetic_energy_and_motion": "Te 58%, Cd 42%; stretches Cd–Te"}, {"frequency_cm-1": 145, "symmetry": "B2", "allowed_in": "Raman and infrared", "gruneisen_parameter": 1.7, "slope_cm-1_per_GPa": 6.1, "kinetic_energy_and_motion": "Te 59%, Cd 40%; stretches Cd–Te"}, {"frequency_cm-1": 242, "symmetry": "E", "allowed_in": "Raman and infrared", "gruneisen_parameter": 1.87, "slope_cm-1_per_GPa": 11.2, "kinetic_energy_and_motion": "Mg 86%; stretches Mg–Te"}, {"frequency_cm-1": 246, "symmetry": "B2", "allowed_in": "Raman and infrared", "gruneisen_parameter": 1.83, "slope_cm-1_per_GPa": 11.2, "kinetic_energy_and_motion": "Mg 82%, Te 18%; stretches Mg–Te"}, {"frequency_cm-1": 249, "symmetry": "E", "allowed_in": "Raman and infrared", "gruneisen_parameter": 1.51, "slope_cm-1_per_GPa": 9.3, "kinetic_energy_and_motion": "Mg 91%; stretches Mg–Te"}, {"frequency_cm-1": 263, "symmetry": "B1", "allowed_in": "Raman", "gruneisen_parameter": 1.52, "slope_cm-1_per_GPa": 9.9, "kinetic_energy_and_motion": "Mg 93%; stretches Mg–Te"}], "bulk_modulus_GPa": 40, "percent_change_of_axes_for_1_percent_of_volume": {"a": 0.34, "c": 0.32}}, "ground_state": {"method": "r²SCAN+rVV10", "program": "dft", "energy_above_hull_meV_per_atom": 3, "magnetic_order": "none"}, "notes_on_the_results": {"notes": ["A separate calculation of its harmonic spectrum, by frozen waves, found no imaginary mode at its own wavevectors."]}, "run_times": {"this_property": ["r²SCAN+rVV10 relaxation in a fixed cell, 5 runs (8 atoms, 147 k-points): from 6 s (1 step) to 13 s (3 steps) on 16 vCPUs (AMD EPYC), summing to 45 s.", "r²SCAN+rVV10 finite-difference Γ-point phonons with their ground state, 3 runs (8 atoms, 75 k-points): 38 to 44 s each on 16 vCPUs (AMD EPYC), summing to 2.0 min.", "Together these used 45 vCPU-minutes."]}}